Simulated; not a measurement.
{"formula": "C14H8N6S2", "space_group": "P-1", "property": "orbital make-up of the electronic states", "method": {"name": "r²SCAN+rVV10, with Löwdin's projections of the states", "program": "our DFT code", "known_error": "In our tests on 61 crystals, our DFT code and VASP agreed within 0.05 eV on a centre and 1 point on a share nine times in ten, but another choice of orbitals often changes a share by 10 to 60% of itself, and typically moves a centre by 0.1 eV, or by 0.3 for an early metal's d and 0.7 for a metal's p."}, "notes": ["Our DFT code projects the states on free atoms' orbitals, made orthogonal by Löwdin's method, and our own script averages over energy, so counts and shares are approximate.", "A shell's centre is the mean energy of the middle 80% of its filled states, over all its element's atoms, and its marks are the means around their 10% and 90% points. Its count includes its share of the bonds, so a formally empty shell has one too.", "Energies are from the valence-band top, and states are counted down to −12 eV. A shell may have gaps between its marks, so its centre is a mean and needn't be a level. Weight in a distant band can pull a mark far out, and the centre too.", "The shares of the highest filled and the lowest empty state are means over any states that are degenerate with them. Those within 0.3 eV can differ, since a flatter band nearby can outweigh that state.", "The rest of the states lies in shells that aren't named, such as most elements' outer s, or in no orbital, as between the atoms.", "The remaining notes are on the crystal's structure and ground state.", "In a crystal of molecules, the gap in r²SCAN+rVV10 was typically 35 to 45% narrower than by G₀W₀ in our tests."], "caution": "Some of these results are doubtful; see the notes after them.", "structure": {"cell": {"a": 6.123, "b": 8.943, "c": 12.015, "alpha": 84.79, "beta": 85.03, "gamma": 78.49}, "sites": [["C", "2i", 0.0375, 0.1473, 0.3817], ["C", "2i", 0.1427, 0.0245, 0.7001], ["C", "2i", 0.1491, 0.8793, 0.6658], ["C", "2i", 0.2099, 0.8866, 0.3573], ["C", "2i", 0.2197, 0.0288, 0.3943], ["C", "2i", 0.2642, 0.1545, 0.9553], ["C", "2i", 0.2685, 0.1198, 0.0701], ["C", "2i", 0.3017, 0.5774, 0.2324], ["C", "2i", 0.3033, 0.6229, 0.1153], ["C", "2i", 0.3953, 0.7559, 0.3723], ["C", "2i", 0.4262, 0.1707, 0.1259], ["C", "2i", 0.4289, 0.7467, 0.9343], ["C", "2i", 0.4386, 0.6181, 0.3155], ["C", "2i", 0.4478, 0.7161, 0.0498], ["H", "2i", 0.0405, 0.2595, 0.4082], ["H", "2i", 0.142, 0.1181, 0.9088], ["H", "2i", 0.1511, 0.0558, 0.1147], ["H", "2i", 0.2952, 0.7891, 0.6745], ["H", "2i", 0.285, 0.0515, 0.7367], ["H", "2i", 0.3048, 0.7038, 0.894], ["H", "2i", 0.3658, 0.0453, 0.4328], ["H", "2i", 0.4324, 0.1478, 0.2158], ["N", "2i", 0.0325, 0.8607, 0.3094], ["N", "2i", 0.1544, 0.4896, 0.2662], ["N", "2i", 0.1537, 0.5682, 0.0648], ["N", "2i", 0.3811, 0.4801, 0.6534], ["N", "2i", 0.4022, 0.2341, 0.8955], ["N", "2i", 0.4534, 0.2429, 0.5548], ["S", "2i", 0.0236, 0.4702, 0.1581], ["S", "2i", 0.2736, 0.4016, 0.5599]], "relaxed_in": "r²SCAN+rVV10", "starting_structure": "a measured one from the Crystallography Open Database"}, "values": {"filled_shells": {"C 2p": {"electrons_per_atom": 2.7, "centre_eV": -5.18, "lower_mark_eV": -10.2, "upper_mark_eV": -1.2}, "H 1s": {"electrons_per_atom": 0.7, "centre_eV": -5.93, "lower_mark_eV": -10.2, "upper_mark_eV": -3.2}, "N 2p": {"electrons_per_atom": 3.6, "centre_eV": -3.66, "lower_mark_eV": -9.0, "upper_mark_eV": -1.0}, "S 3p": {"electrons_per_atom": 3.2, "centre_eV": -3.91, "lower_mark_eV": -8.4, "upper_mark_eV": -0.5}}, "shares_within_0.3_eV_of_the_valence_band_top_percent": {"C 2p": 52, "S 3p": 23, "N 2p": 19, "H 1s": 1, "the rest": 5}, "shares_within_0.3_eV_of_the_conduction_band_bottom_percent": {"N 2p": 42, "C 2p": 34, "S 3p": 19, "the rest": 5}, "shares_of_the_highest_filled_state_percent": {"C 2p": 59, "S 3p": 22, "N 2p": 16, "H 1s": 1, "the rest": 3}, "shares_of_the_lowest_empty_state_percent": {"N 2p": 41, "C 2p": 35, "S 3p": 18, "the rest": 6}}, "ground_state": {"method": "r²SCAN+rVV10", "program": "our DFT code", "energy_above_hull_meV_per_atom": 266, "magnetic_order": "none"}, "notes_on_the_results": {"notes": ["What a shell has below the lowest energy that is counted, as in the 2s bands of N, O and F, is left out, so its count can be short. That limit may run through a band here, so the marks and centres of C 2p and H 1s may depend on it.", "The remaining notes are on the crystal's structure and ground state.", "Its volume ends 6% smaller than in the measured structure from which it began. The calculation leaves out thermal and zero-point expansion."]}, "run_times": {"this_property": ["Our DFT code, r²SCAN+rVV10 single point with density of states (60 atoms, 45 k-points, 350-point k-mesh for the density of states): 3.8 min on 16 vCPUs (Intel Xeon)."]}}